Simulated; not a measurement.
{"material": "amorphous Mo₄₆B₃₄Al₂₀", "family": "amorphous metals", "design": {"base": "Mo", "second": "B", "second_percent": 34, "third": "Al", "third_percent": 20, "fourth": null, "fourth_percent": 0}, "nominal_atomic_percent": {"Al": 20.0, "B": 34.0, "Mo": 46.0}, "method": "The learned potential PET-MAD-S 1.6 cooled 6 melts of about 100 atoms (starting temperature 3500 to 3800 K) at 96 to 100 K/ps, with its pressure corrected to DFT's, to 45% of their starting temperature, and then to 300 K in a few ps. r²SCAN then relaxed each glass's atoms and volume at 0 K. So fast a quench leaves more disorder than a real glass has, and the composition may really crystallise or unmix. VASP then calculated the cells in r²SCAN at one k-point, without spin. A cell counts as relaxed if no force is over 0.15 eV/Å. For the moduli, our DFT code relaxed the atoms of each cell further, to a tolerance of 0.01 eV/Å, in r²SCAN at one k-point, at VASP's volume and with spin treated as in VASP. In the cells that gave moduli, no atom moved by more than 0.03 Å. Our DFT code then relaxed the atoms again under each of six strains, at ±1%. A cell gives no moduli if an atom then moves by over 0.15 Å. The cells that stay elastic may be stiffer than the others. A standard error from two or three cells can be far too small. One k-point is coarse for a metal, so a finer mesh could move the moduli either way. The moduli are Voigt's averages, an upper bound. Neighbours are counted within the mean of their solid-angle shells (but within 0.4 Å of the sum of their covalent radii for a pair of B or P with B, Si, P or Ge), and their means are over the atoms. The mean bond length averages each kind of bond's median. The formation energy is from the elements' crystals and molecules, whose runs had their own cutoff and k-meshes, with no correction.", "check_against_measurements": {"summary": "Against measurements on amorphous metals, this method's mean error, and its root-mean-square error in a change, were: density 3% high and 9% (31 cases); Young's modulus 9% low and 17% (58 cases, and 2 with no value). Over amorphous materials of all sorts, they were 1% high and 2% for 50 bond lengths, and 1% high and 13% for 53 coordination numbers. No formation energy or thermal conductivity was compared. Magnetisations were compared almost only for alloys rich in Fe, Co and Ni. The spins start parallel, so a dilute alloy can keep a moment here and really be no ferromagnet, as Co₄₅Y₅₅ did, with 0.12 T. Moduli for which DFT relaxed the atoms under strain, as here, weren't compared with measurements. In those that were, a learned potential proposed how the atoms shift, which relaxes them less fully, and so gives stiffer values. So this record's method is probably further below measured moduli, on average, than that comparison shows.", "properties": {"density": {"bar": "missed, with an error in a change of 9%, against a bar of 5.5% and 80% for predicting no change", "least_change_taken_as_resolved": "10%"}, "Young's modulus": {"bar": "unchecked", "least_change_taken_as_resolved": "22%"}}}, "density_g_per_cm3": {"mean": 7.135, "standard_error": 0.012, "cells": 5}, "youngs_modulus_gpa": {"mean": 197.277, "standard_error": 7.548, "cells": 3}, "mean_coordination": {"mean": 11.324, "standard_error": 0.061, "cells": 5}, "mean_bond_length_angstrom": {"mean": 2.581, "standard_error": 0.002, "cells": 5}, "formation_energy_ev_per_atom": {"mean": -0.09, "standard_error": 0.005, "cells": 5}, "reuss_lower_bound_on_youngs_modulus_gpa": 184.494, "neighbours": {"Al": {"Al": {"number": 2.76, "median_distance_angstrom": 2.747}, "B": {"number": 2.44, "median_distance_angstrom": 2.368}, "Mo": {"number": 6.98, "median_distance_angstrom": 2.772}}, "B": {"Al": {"number": 1.435, "median_distance_angstrom": 2.368}, "B": {"number": 1.294, "median_distance_angstrom": 1.776}, "Mo": {"number": 5.671, "median_distance_angstrom": 2.331}}, "Mo": {"Al": {"number": 3.035, "median_distance_angstrom": 2.772}, "B": {"number": 4.191, "median_distance_angstrom": 2.331}, "Mo": {"number": 5.887, "median_distance_angstrom": 2.915}}}, "notes_on_the_results": {"remarks": ["Cell 1 gave no elastic constants. An atom moved by over 0.15 Å under a strain of 1%, which doesn't count as elastic.", "Cell 3 gave no elastic constants. An atom moved by over 0.15 Å under a strain of 1%, which doesn't count as elastic.", "Cell 4 gave no relaxation. The relaxation stalled."]}, "run_times": ["tight r²SCAN relaxation in our DFT code, 5 runs (100 atoms): 18 to 31 s each on 16 vCPUs (AMD EPYC, Intel Xeon).", "r²SCAN relaxations in our DFT code at a strain of each sign, 20 runs (100 atoms): 30 to 119 s each on 16 vCPUs (AMD EPYC, Intel Xeon)."]}